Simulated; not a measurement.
{"formula": "AmMo2O7F", "space_group": "P2/c", "property": "magnetic ground state among collinear orders", "method": {"name": "r²SCAN", "program": "dft", "known_error": "On compounds of Ce, Yb and the actinides in our tests, it told rightly whether a magnet has a net moment or is an antiferromagnet in 29 of 41, and gave moments to 30 of 43 that have no magnetic order."}, "notes": ["The moments are spins alone, and a site's is that within a sphere whose radius is about 0.4 of its atom's shortest bond.", "The values with spin–orbit coupling rest on a further run, with no atom moved and the spins started along c. All the others leave it out.", "Nearly all the compounds of Am from which the hull is built are copies of like elements' compounds, so a missing competing phase is likelier than usual.", "A partly filled 5f shell has several states in r²SCAN, and a calculation can end in one that is up to 0.1 eV per atom above the lowest, with another gap and another ranking of the magnetic orders. In our tests against measurement, r²SCAN bound trivalent americium too weakly, by about 0.8 eV for each Am atom, and tetravalent by 0.4. So it can make americium divalent where it really isn't.", "The moments on americium are the spins alone, without the orbital moment. In trivalent americium, the usual kind, the orbital moment cancels the spin, so americium may really have no moment.", "r²SCAN puts the filled 5f levels of americium too high and the empty ones too low, so the real gap may be much wider than r²SCAN's, as it was by 1.5 to 2 eV in our tests of three dioxides."], "caution": "Some of these results are doubtful; see the notes after them.", "structure": {"cell": {"a": 4.43, "b": 6.741, "c": 11.436, "beta": 90.67}, "sites": [["Am", "2e", 0, 0.1919, 0.25], ["Mo", "4g", 0.1053, 0.3393, 0.5957], ["O", "2e", 0, 0.5585, 0.25], ["O", "4g", 0.0024, 0.3538, 0.4365], ["O", "4g", 0.021, 0.0922, 0.6267], ["O", "4g", 0.4887, 0.3505, 0.5992], ["F", "2f", 0.5, 0.1951, 0.25]], "relaxed_in": "r²SCAN", "starting_structure": "a guess, made by putting other elements into another crystal's structure, with its cell estimated from like compounds, by learned potentials and a fit to DFT's volumes"}, "values": {"magnetic_order": "antiferromagnetic", "kind_of_order_is_decided_in_this_method": true, "net_moment_μB_per_formula_unit": 0.0, "site_moments_μB": {"Am": [5.24, -5.24]}, "with_spin_orbit": {"sizes_of_spin_moments_μB": {"Am": 5.04}}, "without_it_on_the_same_k_points": {"sizes_of_spin_moments_μB": {"Am": 5.24}}, "list_of_orders": [{"order": "the ground state's order (spins opposed in all of the Am–Am pairs at 4.43 Å, half at 6.28 Å and none at 6.74 Å)", "energy_meV_per_magnetic_atom": -5.8}, {"order": "spins opposed in all of the Am–Am pairs at 4.43 Å, half at 6.28 Å and all at 6.74 Å", "energy_meV_per_magnetic_atom": -5.6}, {"order": "spins opposed in none of the Am–Am pairs at 4.43 Å, half at 6.28 Å and none at 6.74 Å", "energy_meV_per_magnetic_atom": -0.5}, {"order": "parallel spins", "energy_meV_per_magnetic_atom": 0}]}, "ground_state": {"method": "r²SCAN", "program": "dft", "energy_above_hull_meV_per_atom": 19}, "notes_on_the_results": {"notes": ["By their coarse meshes of k-points, the list's energies can be several meV off.", "Spins are opposed in all of the Am–Am pairs at 4.43 Å and in half at 6.28 Å. The spins form (1 0 −1) layers 2.1 Å apart, two up and two down. The pairs that F bridges at over 140° are Am–F–Am at 4.43 Å (179°), all opposed.", "This is the lowest state found from 12 collinear starts. The list's distances and energies, per Am, are from rougher runs with fewer k-points, on the structure relaxed from parallel spins. With the full k-points, and relaxed only where that promised a gain, this state lies 5.5 meV per Am below parallel spins. Relaxing this order promised next to no gain, so its structure is the one to which the parallel start relaxed. The list leaves out further states, from +0.3 up.", "The ground state's band edges weren't searched for again with spin–orbit coupling, so its gap with that may be too wide."]}}